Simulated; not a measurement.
{"formula": "SrLaMgZn", "space_group": "F-43m", "property": "optical response and colour of a metal", "method": {"name": "r²SCAN", "program": "dft", "known_error": "In our tests on 21 metals, its reflectance near 633 nm missed the measured one by 4 percentage points in the median, but by 19 to 28 in copper, TiN and AuAl₂, and in an earlier test by 38 in VN."}, "notes": ["The spectrum is that of independent particles, without local fields or spin–orbit coupling. The free electrons' damping isn't calculated, but taken as 0.1 eV. The transitions between bands are smeared by 0.1 eV, and their lifetimes, which would smooth peaks and dips, are left out.", "A reflectance is a flat surface's at normal incidence, and the colour is that of its mirror reflection in daylight. They and ε are means over polarisations. The film is free-standing and has that mean ε, and the sunlight is AM1.5G. The sphere is far smaller than the wavelength, and a value for a range is a mean over photon energy.", "r²SCAN misplaces the f levels of La, so the transitions from or to them are unreliable.", "The lowest plasmon is taken as the first energy at which ε₁ rises through zero with an ε₂ under 2, or under 5 if that zero is sharp. The strongest peak of energy loss can lie far higher. Over 8 eV ε₁ often grazes zero, so the plasmon can be many eV wide, and another zero could have counted. Its energy hasn't been tested against measurement."], "structure": {"cell": {"a": 7.879}, "sites": [["Sr", "4a", 0, 0, 0], ["La", "4b", 0.5, 0.5, 0.5], ["Mg", "4c", 0.25, 0.25, 0.25], ["Zn", "4d", 0.75, 0.75, 0.75]], "relaxed_in": "r²SCAN", "starting_structure": "a calculated one from the Alexandria database"}, "values": {"unscreened_plasma_energy_of_free_electrons_eV": 3.79, "lowest_plasmon_eV": 10.45, "interband_onset_eV": null, "reflectance_percent": {"450 nm": 49, "550 nm": 71, "633 nm": 62, "650 nm": 60}, "permittivity_at_633_nm": {"ε1": -7.3, "ε2": 20}, "interband_ε2": {"0.5 eV": 52, "0.75 eV": 46, "1 eV": 26, "1.25 eV": 15, "1.5 eV": 21, "2 eV": 20, "3 eV": 6.7, "5 eV": 3.4}, "plasmonic_quality_−ε1/ε2_at_633_nm": 0.36, "colour_CIELAB": {"L*": 86, "a*": -11, "b*": 16, "C*": 19}, "sunlight_absorbed_by_an_opaque_piece_percent": 39, "daylight_through_a_10_nm_film_percent": 32, "absorption_of_a_small_sphere_in_water_um2_per_um3": {"400 to 700 nm": 30, "700 to 1350 nm": 6.7}, "mean_interband_ε2_from_800_to_2500_nm": 31}, "ground_state": {"method": "r²SCAN", "program": "dft", "energy_above_hull_meV_per_atom": 107, "magnetic_order": "none"}, "notes_on_the_results": {"notes": ["The mean ε₁ first rises through zero at 1.39 eV, but with an ε₂ of 18 that is too damped to count as a plasmon. The lowest zero that is sharp, or has little loss, is the plasmon at 10.45 eV.", "Up to 8 eV, the mean ε₂ of the transitions between bands has local peaks of 53 at 0.6 eV, 22 at 1.6 eV and 8.7 at 3.8 eV. It is already over 1 at 0.3 eV, the lowest energy that is looked at, so no onset is given. A clear window, in which it stays under 1 just above the plasmon, is looked for only where the plasmon lies under 5 eV.", "Between 0.5 and 5 eV, a small sphere of it in water absorbs with its most prominent peak at 2.76 eV, where its cross-section for each volume is 57 μm² per μm³ and ε is −3.1 + 5.2i. By 5 eV that cross-section has risen further, to 158. The sphere's plasmon needs ε₁ near −3.5 and a small ε₂."]}, "run_times": {"this_property": ["r²SCAN single point with independent-particle optics (4 atoms, 8×8×8 k-mesh, 73 bands, k·p interpolation between the k-points): 35 s on 4 vCPUs (Intel Xeon)."]}}